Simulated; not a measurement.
{"formula": "BaAgTeF", "space_group": "P4/nmm", "property": "point defect", "of": {"defect": "V on Ag's site"}, "method": {"name": "HSE06 supercell at one k-point, with the atoms held where r²SCAN+rVV10 left them after a search in PBEsol, and corrected for its size", "program": "VASP 6.6.1, with our DFT code for the band gap and the permittivities, and pydefect 0.10.1 for the correction", "known_error": "Twelve levels of V to Ni in five semiconductors, none an oxide or halide, lay 0.2 eV too near the valence band on average and up to 0.75."}, "notes": ["Charges from +4 to −4 were calculated, in a supercell of 48 atoms whose images lie 10.1 Å apart. There, at one mean-value k-point, away from Γ, VASP relaxed 50 defect structures with PBEsol, and then, with r²SCAN+rVV10, the best at each charge that the defect held. A relaxation stops, often at its first step in the second functional, once it is predicted to gain under 4 meV more in the first or 8 meV in the second, and that gain is counted. One that runs out of steps may have up to 50 meV left. The size correction (after Kumagai and Oba) uses a static permittivity of 12.3 to 13.2 by axis.", "Only the nearest neighbours are listed, so longer bonds may be left out.", "The remaining notes are on the crystal's structure and ground state.", "r²SCAN+rVV10 puts Cu's and Ag's filled d levels too high, so such a compound's gap is typically 0.6 to 1.1 eV too narrow, and can close.", "With spin–orbit coupling a gap in r²SCAN+rVV10 is usually too narrow, so it needn't be nearer the real one than the gap without."], "caution": "Some of these results are doubtful; see the notes after them.", "structure": {"origin_choice": 2, "cell": {"a": 4.529, "c": 9.544}, "sites": [["Ag", "2a", 0.75, 0.25, 0], ["Ba", "2c", 0.25, 0.25, 0.3538], ["Te", "2c", 0.25, 0.25, 0.8129], ["F", "2b", 0.75, 0.25, 0.5]], "relaxed_in": "r²SCAN+rVV10", "starting_structure": "a calculated one from the Materials Project"}, "values": {"host_band_gap_eV": 2.52, "stable_charges": [2, 1, 0, -1], "transition_levels": [{"charges": "+2/+1", "above_valence_band_eV": 0.07, "below_conduction_band_eV": 2.45}, {"charges": "+1/0", "above_valence_band_eV": 1.39, "below_conduction_band_eV": 1.13}, {"charges": "0/-1", "above_valence_band_eV": 2.34, "below_conduction_band_eV": 0.18}]}, "ground_state": {"method": "r²SCAN+rVV10", "program": "our DFT code", "energy_above_hull_meV_per_atom": 0, "magnetic_order": "none"}, "notes_on_the_results": {"notes": ["VASP then ran HSE06 on five of the defect's structures and on the perfect cell, with the atoms held. Those are the states that were stable in r²SCAN or might become so, with any other spin that lay lowest in PBEsol but that neither of the two could hold, and the hybrid hasn't tested any other charge. The valence-band top is the perfect cell's highest level, moved by r²SCAN's step from its k-point to the true top, and the gap of 2.5 eV is HSE06's by our DFT code. These values leave out spin–orbit coupling, which narrows the ground state's gap by 0.20 eV.", "As the Fermi level rises through the gap, the defect's charge goes from +2 to +1, then 0, then −1. (+2/+1) lies 0.07 eV above the valence-band top and 2.45 eV below the conduction-band bottom. (+1/0) lies 1.39 eV above the valence-band top and 1.13 eV below the conduction-band bottom. (0/−1) lies 2.34 eV above the valence-band top and 0.18 eV below the conduction-band bottom.", "Counting from the valence-band top, the study from r²SCAN+rVV10's energies, in the same gap, has (+2/+1) at 0.11 eV; (+1/0) at 1.40 eV; (0/−1) at 2.05 eV.", "At a charge of +2, with two unpaired electrons and 91% of the atoms' spin on one V, it has 4 Te at 2.68 Å and 4 Ag at 3.29 Å, where Ag had 4 Te at 2.88 Å and 4 Ag at 3.20 Å. At a charge of +1, with three unpaired electrons and 97% of the atoms' spin on one V, it has 4 Te at 2.73 to 2.79 Å and 4 Ag at 3.17 to 3.39 Å, where Ag had 4 Te at 2.88 Å and 4 Ag at 3.20 Å. At a charge of 0, with four unpaired electrons and 95% of the atoms' spin on one V, it has 4 Te at 2.81 to 2.84 Å and 4 Ag at 3.21 Å, where Ag had 4 Te at 2.88 Å and 4 Ag at 3.20 Å. At a charge of −1, with five unpaired electrons and 90% of the atoms' spin on one V, it has 4 Te at 2.88 Å and 4 Ag at 3.09 to 3.14 Å, where Ag had 4 Te at 2.88 Å and 4 Ag at 3.20 Å.", "Where V has a partly filled d or f shell, its levels are less sure, since its structures and spins come from semilocal functionals, and a hybrid too can misplace such a shell. That near the valence-band top, and at so high a charge, (+2/+1) may not lie in the gap at all, given the error of the correction for the cell's size.", "HSE06 often makes so wide a gap too narrow, by a few tenths of an eV or, in the widest, by over 2 eV, so levels may lie further from one edge or both than is given, and one just inside the true gap may be missed."]}, "run_times": {"this_property": ["Our DFT code, r²SCAN single point, 2 runs (8 atoms): 11 s (75 k-points) and 11 s (192 k-points) on 4 vCPUs (AMD EPYC).", "Our DFT code, r²SCAN single point with band energies, 2 runs (8 atoms, 75 k-points): 9 s (bands at 3 k-points) and 17 s (bands at 58 k-points) on 4 vCPUs (AMD EPYC).", "Our DFT code, HSE06 single point with band energies (8 atoms, 75 k-points, bands at 2 k-points): 44 s on 16 vCPUs (AMD EPYC).", "Our DFT code, r²SCAN single point with band energies (8 atoms, 147 k-points, bands at 4 k-points): 9 s on 4 vCPUs (AMD EPYC).", "Our DFT code, r²SCAN DFPT Γ-point phonons, permittivity and Born charges with their ground state (8 atoms, 72 k-points, further k-points of its own for the field's response): 36 s on 16 vCPUs (AMD EPYC).", "pydefect, finite-size charge corrections, 57 runs: 2 to 3 s each on 4 vCPUs, summing to 2.1 min.", "Its runs, timed or not, include those on the perfect crystal, and the semilocal search for the defect's structures."]}}